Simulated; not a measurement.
{"formula": "NaHgMnCl5", "space_group": "C2/c", "property": "magnetic ground state among collinear orders", "method": {"name": "r²SCAN+U+rVV10 (U = 1.7 eV on Mn)", "program": "dft", "known_error": "On oxides and halides with a U in our tests, it told rightly whether a magnet has a net moment or is an antiferromagnet in 158 of 184, missed measured ordered moments by 0.3 μB on average, and gave an order to 10 of 11 that really have none. Its competing phases and elements may have used any of our builds. Put on one zero, their energies agreed within 0.13 meV per atom in nine of ten, but about one magnetic run in fifty ended in another state."}, "notes": ["The moments are spins alone, and a site's is that within a sphere whose radius is about 0.4 of its atom's shortest bond.", "The values with spin–orbit coupling rest on a further run, with no atom moved and the spins started along c. All the others leave it out.", "In our tests on five chlorides and bromides, the gap in r²SCAN with a U was up to 1.5 eV too narrow."], "caution": "Some of these results are doubtful; see the notes after them.", "structure": {"cell": {"a": 8.479, "b": 11.522, "c": 9.094, "beta": 111.54}, "sites": [["Na", "4e", 0, 0.3613, 0.25], ["Hg", "4a", 0, 0, 0], ["Mn", "4e", 0, 0.6856, 0.25], ["Cl", "4e", 0, 0.1024, 0.25], ["Cl", "8f", 0.1558, 0.1972, 0.64], ["Cl", "8f", 0.1679, 0.4389, 0.9542]], "relaxed_in": "r²SCAN+U+rVV10 (U = 1.7 eV on Mn)", "starting_structure": "a calculated one from the Alexandria database"}, "values": {"magnetic_order": "antiferromagnetic", "kind_of_order_is_decided_in_this_method": true, "net_moment_μB_per_formula_unit": 0.0, "site_moments_μB": {"Mn": [4.31, -4.31]}, "with_spin_orbit": {"sizes_of_spin_moments_μB": {"Mn": 4.31}}, "without_it_on_the_same_k_points": {"sizes_of_spin_moments_μB": {"Mn": 4.32}}, "list_of_orders": [{"order": "the ground state's order (spins opposed in all of the Mn–Mn pairs at 5.17 Å and none at 6.24 Å)", "energy_meV_per_magnetic_atom": -1.8}, {"order": "spins opposed in half of the Mn–Mn pairs at 5.17 Å and half at 6.24 Å", "energy_meV_per_magnetic_atom": -1.5}, {"order": "spins opposed in none of the Mn–Mn pairs at 5.17 Å and all at 6.24 Å", "energy_meV_per_magnetic_atom": -1.2}, {"order": "spins opposed in all of the Mn–Mn pairs at 5.17 Å and half at 6.24 Å", "energy_meV_per_magnetic_atom": -1.0}, {"order": "parallel spins", "energy_meV_per_magnetic_atom": 0}]}, "ground_state": {"method": "r²SCAN+U+rVV10", "program": "dft", "energy_above_hull_meV_per_atom": 80}, "notes_on_the_results": {"notes": ["By their coarse meshes of k-points, the list's energies can be several meV off.", "Spins are opposed in all of the Mn–Mn pairs at 5.17 Å and in none at 6.24 Å. The spins form alternating (100) layers, 3.9 Å apart.", "This is the lowest state found from ten collinear starts. The list's distances and energies, per Mn, are from rougher runs with fewer k-points, on the structure relaxed from parallel spins. With the full k-points, and relaxed only where that promised a gain, this state lies 1.7 meV per Mn below parallel spins. Relaxing this order promised next to no gain, so its structure is the one to which the parallel start relaxed. The list leaves out further states, from −1.0 up."]}}